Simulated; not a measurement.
{"formula": "PbCl2", "space_group": "Pnma", "property": "relaxed structure and ground state", "method": {"name": "r²SCAN+D4", "program": "dft", "in_general": "The crystal is relaxed with density functional theory in a plane-wave PAW code, using r²SCAN+D4, with spin. That is r²SCAN, a meta-GGA functional, with the D4 correction for dispersion forces. DFT starts from a learned potential's guess (PET-MAD or PET-OMat) where that lies near the starting structure, and from the starting structure too where the guess goes far. A few collinear magnetic orders are tried wherever a moment survives, and the relaxation keeps the starting symmetry unless such an order lowers it. All this is at 0 K, for perfectly ordered crystals, without zero-point energy, spin–orbit coupling or a Hubbard U. D4 adds an attraction between pairs of atoms, whose strength goes by their elements, their numbers of neighbours and their estimated charges, and a term for triples. For many elements the pairs' strength can change abruptly with the number of neighbours, which put steps of up to 40 meV per atom in the energies of their measured crystals as we scaled the cells. Such steps turned up with Be, Na, Mg, K, Ca, Cr, Mn, Fe, Co, Ni, Rb, Sr, Tc, Ru, Pd, In, Sn, Cs, Ba, Eu, Re, Os, Tl and Pb, though seldom with some of them. Smaller ones, of up to about 7 meV per atom, also turned up with some of the other elements, most often Mo and W.", "caveats": ["Spin–orbit coupling, which is left out, may narrow this gap. In our tests on 186 insulators with lead, pooled over methods from PBE and r²SCAN to hybrids and G₀W₀, it took 0.3 eV off the gap in the median, and up to 1.4."]}, "notes": ["The dispersion term of r²SCAN+D4 can change abruptly with an atom's number of neighbours. As we scaled measured crystals' cells, this put steps of up to 13 meV per atom in the energies of some with Pb. We didn't check this crystal or its elements' references for such a step. One could make its cell and energy wrong."], "values": {"volume_Å3_per_atom": 26.3, "density_g_per_cm3": 5.85, "formation_energy_eV_per_atom": -1.452, "band_gap_eV": 4.3, "least_direct_gap_eV": 4.44, "magnetic_order": "none"}, "structure": {"cell": {"a": 7.628, "b": 4.541, "c": 9.11}, "sites": [["Pb", "4c", 0.2374, 0.25, 0.0927], ["Cl", "4c", 0.0193, 0.25, 0.8399], ["Cl", "4c", 0.142, 0.25, 0.4236]], "relaxed_in": "r²SCAN+D4", "starting_structure": "a measured one from the Crystallography Open Database", "before_relaxation": {"space_group": "Pnma", "cell": {"a": 7.608, "b": 4.525, "c": 9.03}, "sites": [["Pb", "4c", 0.2383, 0.25, 0.0956], ["Cl", "4c", 0.0232, 0.25, 0.837], ["Cl", "4c", 0.139, 0.25, 0.4258]]}}, "measured": ["Measured at an unlisted temperature: a = 7.608 Å, b = 4.525 Å and c = 9.030 Å (Wyckoff, Crystal Structures, volume 1, 1963; COD 9009195). The relaxed volume is 1.5% larger. In the measured cell, the relaxed fractional coordinates put every atom within 0.04 Å of its measured place."], "notes_on_the_results": {"notes": ["Relaxed PbCl₂: space group Pnma, 12 atoms in the primitive cell, 26.30 Å³ per atom, 5.85 g/cm³", "Neighbours: Pb has 7 Cl at 2.84 to 3.10 Å [2 more Cl at 3.70 Å]. Cl1 has 3 Pb (1 at 2.84 and 2 at 3.06 Å). Cl2 has 4 Pb (2 at 2.89, 1 at 3.09 and 1 at 3.10 Å).", "Formation energy: −1.452 eV per atom, from fcc Pb (space group Fm-3m) and Cl₂ molecules.", "Magnetism: no moments survive from a start with parallel spins.", "Band gap (r²SCAN+D4): 4.30 eV, indirect, from a point near k = (0, 0.48, 0) to a point near k = (0.35, 0, 0.44). The least direct gap is 4.44 eV, at a point near k = (0.39, 0, 0.36). Spin–orbit coupling, which is left out, may narrow this gap. In our tests on 186 insulators with lead, pooled over methods from PBE and r²SCAN to hybrids and G₀W₀, it took 0.3 eV off the gap in the median, and up to 1.4. Here k is in the reciprocal axes of the conventional cell."]}, "run_times": {"this_calculation": ["r²SCAN+D4 single point (12 atoms, 45 k-points, spin-polarised): 20 s on 4 vCPUs (AMD EPYC).", "r²SCAN+D4 relaxation (12 atoms, 45 k-points, 7 steps): 31 s on 4 vCPUs (AMD EPYC).", "r²SCAN+D4 relaxation (12 atoms, 120 k-points, 2 steps): 10 s on 16 vCPUs (Intel Xeon).", "r²SCAN+D4 single point with band energies, 3 runs (12 atoms, 45 k-points): from 7 s (bands at 59 k-points) to 10 s (bands at 69 k-points) on 16 vCPUs (Intel Xeon), summing to 27 s.", "r²SCAN+D4 single point with band energies, 2 runs (12 atoms, 45 k-points): 9 s (bands at 10 k-points) and 17 s (bands at 30 k-points) on 4 vCPUs (AMD EPYC).", "Together these used 15 vCPU-minutes."]}}